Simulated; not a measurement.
{"formula": "Sc2CoPd", "space_group": "Fm-3m", "property": "altermagnetism and spin splitting", "method": {"name": "r²SCAN", "program": "dft", "known_error": "Its classing of a given order agreed with a second analysis for all 137 antiferromagnets in our tests, so it is as sure as the calculated order and structure."}, "notes": ["The remaining notes are on the crystal's structure and ground state.", "r²SCAN puts the magnetic metals Cr, Fe and Co too low in energy beside many of their compounds, so one that has been made can seem unstable, most of all where that element is among its competing phases.", "r²SCAN can give a metal moments that are too large, or that the real one lacks, and can choose the wrong order."], "values": {"is_altermagnet": false, "largest_spin_moment_within_a_sphere_μB": 1.53}, "structure": {"cell": {"a": 6.471}, "sites": [["Sc", "8c", 0.25, 0.25, 0.25], ["Co", "4a", 0, 0, 0], ["Pd", "4b", 0.5, 0.5, 0.5]], "relaxed_in": "r²SCAN", "starting_structure": "a calculated one from the Alexandria database"}, "ground_state": {"method": "r²SCAN", "program": "dft", "energy_above_hull_meV_per_atom": 50, "magnetic_order": "antiferromagnetic"}, "notes_on_the_results": {"notes": ["In the calculated order, spins are opposed in 2/3 of the Co–Co pairs at 4.58 Å and in none at 6.47 Å. The real crystal's pattern can be another.", "It isn't an altermagnet, since a translation takes one spin's atoms to the other's, which makes the two spins' bands the same at every k-point. None of the orders that were searched is one.", "The remaining notes are on the crystal's structure and ground state.", "The crystal lies 50 meV per atom above another structure of this formula, one from Alexandria in space group P4/mmm."]}}